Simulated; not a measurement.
{"series": "Al in place of the Si on the dangling bonds in a stack of HfO₂/SiO₂ on Si(001)", "what_changes": "the site", "about": "These values are gathered from the members' own records, and the series may have further members that aren't given here. A pair of members is compared in the methods that have both. The methods disagree on it if two put it in opposite orders, each by more than any stated margin, and it's otherwise too close to tell if one is within that margin. Signs are counted likewise. A percentage is null where the mean size is within the margin. Agreement between methods doesn't show that they're right.", "quantities": [{"quantity": "the energy that passivation takes up, in eV, with atoms exchanged with their elements and the Fermi level at mid-gap in Si", "methods_and_checks": ["Plane-wave PAW DFT, with waves that fade out about a cutoff of 510 eV and end at 561, the one k-point (¼, ¼, ¼) and 0.01 eV of Gaussian smearing. The meta-GGA r²SCAN and the screened hybrid HSE06 each relaxed all the atoms, at a fixed lattice. The learned potential PET-MAD proposed the forms. Each defect is in its lowest held charge, and a group such as OH is whole unless a note says otherwise. A layer's band edges are calculated apart, in the same functional on a k-mesh, and lined up by the potential at its inner atoms. They are the bulk material's, and lack a thin layer's confinement, though a monolayer's are those of the lone sheet. A crystal's have r²SCAN's shift from spin–orbit coupling, which nothing else has, and a glass's lie in the tails of its bands. Against 10 measured activation energies of H₂'s reaction with dangling bonds and of the H's loss, with zero-point terms, HSE06 was 0.35 eV off on average (16% of their size). That missed our marks, but beat predicting no change between like cases. The others' mean misses were: HISS 0.36 eV (17%), r²SCAN 0.39 eV (18%). At the Si and Ge of a channel, its barriers counted from H₂ in the gas were on average 0.33 eV too low (21%), and its energies to free an H atom 0.48 eV too high (18%). Some of the measured barriers count from H₂ dissolved in the oxide, which could move that first error by 0.1 eV (6%) either way. Those are all in Si, SiGe, SiC or SiO₂, and no other material's, passivant's or step's energy was checked. r²SCAN's anharmonic X–H stretches were on average 2.6% from 12 measured ones, some of them on free surfaces. That failed our check, as it did no better between like cases than predicting no change. Against 10 measured levels of dangling bonds at Si and SiC under SiO₂, HSE06 was 0.58 eV off on average (28% of the gap). That failed our check, as it did no better between like cases than predicting no change. On Si its +1/0 levels were on average 0.31 eV too low (28%), and its 0/−1 levels 0.13 eV too high (12%). On SiC those of a C adatom over a second-layer C, which may not be the measured centre, were 2.01 eV too high (62%). Against 46 measured levels of main-group defects in bulk crystals, placed in the middle of such stacks' channels, HSE06 gave a value for 43, and was 0.13 eV off on average (7% of the gap). That missed our marks, but beat predicting no change between like cases. Against 24 measured levels of transition metals placed likewise, HSE06 was 0.18 eV off on average (13% of the gap). That passed our check. Against 9 measured levels in insulators, which are less surely assigned, HSE06 gave a value for 7, and was 0.54 eV off on average (8% of the insulator's calculated gap), mostly too low. That missed our marks, but beat predicting no change between like cases. Against 36 measured valence offsets at insulators, HSE06 was 0.73 eV off on average (36% of their size), mostly too low. That missed our marks, but beat predicting no change between like cases. HSE06's isotropic hyperfine couplings were a median of 22% from 9 measured ones. That missed our marks, but beat predicting no change between like cases. For HfO₂/SiO₂ on Si(001), the HSE06 barrier for holes from Si into amorphous SiO₂, as a mean over its interfaces, is 0.61 eV (14%) under the median of 4 laboratories' measurements. For HfO₂/SiO₂ on Si(001), the HSE06 barrier for holes from amorphous HfO₂ into amorphous SiO₂, as a mean over its interfaces, is 0.54 eV (53%) under the median of 2 laboratories' measurements. For HfO₂/SiO₂ on Si(001), the HSE06 barrier for electrons from the valence edge of Si into amorphous SiO₂, as a mean over its interfaces, is 0.63 eV (15%) under the median of 2 laboratories' measurements. "], "members": [{"member": "a dangling bond on Si, backed by two Si and one O, at H102, 0.6 Å into the Si from interface 1, the upper (001) face of Si under SiO₂", "HSE06": -0.91, "HISS": -0.96, "r²SCAN": -0.86}, {"member": "a dangling bond on Si, backed by two Si and one O, at H114, 0.5 Å into the Si from interface 4, the lower (001) face of Si under SiO₂", "HSE06": -0.7, "HISS": -0.76, "r²SCAN": -0.65}], "agreement": {"margin": 0.05, "all methods": {"on_each_member's_sign": {"agree": 2, "disagree": 0}, "on_each_pair's_order": {"agree": 1, "disagree": 0}}, "HISS against HSE06": {"on_each_member's_sign": {"agree": 2, "disagree": 0}, "on_each_pair's_order": {"agree": 1, "disagree": 0}, "mean_difference": -0.055, "mean_absolute_difference_as_percent_of_the_mean_size": 6.8, "mean_absolute_difference_in_changes_between_members_as_percent_of_their_mean_size": 4.8}, "r²SCAN against HSE06": {"on_each_member's_sign": {"agree": 2, "disagree": 0}, "on_each_pair's_order": {"agree": 1, "disagree": 0}, "mean_difference": 0.05, "mean_absolute_difference_as_percent_of_the_mean_size": 6.2, "mean_absolute_difference_in_changes_between_members_as_percent_of_their_mean_size": 0.0}}}]}